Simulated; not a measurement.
{"reaction": "[Hg(C₃H₄N₂)(H₂O)₅]²⁺ + C₃H₄N₂ ⇌ [Hg(C₃H₄N₂)₂(H₂O)₃]²⁺ + 2 H₂O", "what": "Binding of C₃H₄N₂, to give Hg(II) with 2 × imidazole, at a net charge of +2", "ligand": {"name": "imidazole", "as_a_neutral_molecule": "C₃H₄N₂", "SMILES_without_its_movable_protons,_and_with_its_donors_numbered": "c1c[n-:1]c[n:2]1"}, "about": "An equilibrium in water at 25 °C and infinite dilution, of the sort that decides what wet etches, cleans and polishes dissolve and keep in solution. A complex here has one central atom, and is given in its lowest form found, with whatever number of bound waters that has. Ions and ligands are crossed to fill series, so many of these species would really precipitate, polymerise or react further, or form too slowly to be seen, and none of that is considered.", "series": ["Binding of C₃H₄N₂, to give M(II) with 2 × imidazole, at a net charge of +2", "Binding of L, with a charge of 0, to give Hg(II) with 2 × L, at a net charge of +2", "Binding of C₃H₄N₂, to give Hg(II) with n × imidazole, at a net charge of +2"], "method": {"solvent": "There are two models of the water, both inside a continuum. The fuller one gives each solute 12 explicit outer waters, beyond any that are bound to its centre. The other has no outer waters. The continuum has no hydrogen bonds, and hydrates small or highly charged ions too weakly, so without outer waters a reaction that neutralises charge is often too favourable by many powers of ten.", "structures": "The learned potential OrbMol-v2, with a cheap continuum and corrections from DFT, searched the number of bound waters, the donors, the protons' places, the shape and the conformation. The lowest forms were then relaxed in B3LYP-D4 by PySCF, in C-PCM water with SMD's radii, with def2-SVP on H to F, def2-TZVP on heavier atoms (less the main groups' f functions), and diffuse functions on N, chalcogens and halogens. They were ranked by their free energy in ωB97M-V, the main method, less 8 kJ/mol for each bound water, which is our estimate of its gain from outer waters. The lowest was given outer waters, as were any close second and any likely form with one or two more bound waters, which may last only among outer ones. The lowest of those was then taken, by that method and the potential's vibrations, or by DFT's own where those were in doubt. It's used in every method. The model with no outer waters uses the form from which that cluster was begun, which needn't be its own lowest. Except under its clusters, a species is described below as it is with no outer waters.", "outer_waters": "The learned potential searched about 250 arrangements of the outer waters on that form, and B3LYP-D4 relaxed the whole of the likeliest cluster in which the solute keeps its protons and ligands. Its vibrations are from one-sided differences of DFT's forces, less the potential's estimate of their anharmonic error. A solute X has the chemical potential of X(H₂O)₁₂, less that of (H₂O)₁₂ at a twelfth of the liquid's concentration. One minimum so stands for the liquid's many arrangements. Bound waters may come off as it relaxes, which leaves more than 12 outer ones, and those further ones are subtracted at water's own chemical potential. The solute's conformation isn't searched again among the waters, so it may keep an inner hydrogen bond that they would really open. A free ligand, or an ion with only water's ligands, usually has the mean of two or three independent searches. Any CCSD(T) value with outer waters is ωB97M-V's, plus what CCSD(T) changes in the reaction without them, in which each proton is for this counted as H₃O⁺ less H₂O. There is none if a species has another form among the waters.", "free_energies": "All methods share the terms for nuclear motion: a rigid rotor with B3LYP-D4's unscaled harmonic vibrations, from differences of its forces, with Grimme's free-rotor entropy for modes under about 100 cm⁻¹. Small imaginary wavenumbers, which waters' nearly free turns often give, count as real. The terms include the spin's multiplicity and the symmetry number, which for a complex and its clusters is that of its donors on the nearest ideal polyhedron, halved if it's chiral and its ligand isn't. A linear complex has the whole molecule's, if that is larger. Other forms, conformers and orbital degeneracy aren't counted. Solutes are at 1 mol/L, and water is the pure liquid.", "energies": "Final energies are single points by PySCF, in the def2-TZVPD basis with density fitting, in SMD's continuum of water at 25 °C, with SMD18's radii for Br and I and at least 2 Å for each metal. Elements past Kr have def2's scalar-relativistic core potentials, and there is no other relativity, no spin–orbit coupling and no counterpoise correction. The second continuum is C-PCM, with 1.2 times the van der Waals radii (1.32 Å for H, and at least 2.4 Å for metals) and no surface tensions. The values in a vacuum are on the same structures. There most ions with two or more negative charges don't bind their last electrons, which only the basis holds in. CCSD(T) is a composite estimate of its basis limit in a vacuum, with ωB97M-V's solvation energy added: Hartree–Fock in quadruple zeta, MP2's correlation extrapolated from triple and quadruple zeta (both by PySCF), and Psi4's DLPNO-CCSD(T) less its local MP2 in triple zeta, with its normal cut-offs, but for a tight one on pairs and looser ones on triples. The bases are jun-cc-pV(n+d)Z for H, B to F and Al to Cl, cc-pwCVnZ for the d block, and aug-cc-pwCVnZ less its highest diffuse shell for the heavier p block, with core potentials from Cu on. The d block's outer cores and the heavier p block's d shells are correlated, and other cores are frozen. On 14 small reactions of ours, the local approximation was 0.014 eV (0.6% of their mean size) from canonical CCSD(T) on average, and at most 0.04 eV (3%), and bound every complex a little too weakly.", "water": "With outer waters, a water molecule's chemical potential is the step from (H₂O)₁₂ to (H₂O)₁₃, by the means of about 16 searches of each. Without them, it's that of one molecule in the continuum, at 55.34 mol/L.", "properties": "Charges, spins and Wiberg's bond orders are of ωB97M-V's orbitals in SMD, in intrinsic atomic orbitals that are built on the free atoms' Hartree–Fock orbitals. The frontier levels are that calculation's too, where the lowest empty one is often a diffuse state, and the dipole is about the centre of mass.", "tests": "Of 464 species that were searched again with twice the starts, 13 came out over 14 kJ/mol lower with outer waters, which is 2.5 powers of ten in a constant, and 13 as much higher. The largest fall was 25 kJ/mol. Of 925 searches of outer waters on ions that had several, 1 ended over 25 kJ/mol above their middle one, or the lower of two. Such a stray is left out, but wouldn't be noticed in a complex with a ligand, which nearly always has only one. In 189 reactions with no outer waters, ωB97M-V/def2-QZVPPD was 2.9 kJ/mol from the main method on average (4.2% of their free energies' mean size). In 189 reactions with no outer waters, ωB97M-V by Psi4 was 0.9 kJ/mol from the main method on average (1.3% of their free energies' mean size).", "runs": "The runs below include those on rival forms, whose warnings needn't apply to the forms that are used."}, "results": [{"model": "with 12 outer waters", "equation": "[Hg(C₃H₄N₂)(H₂O)₅]²⁺ + C₃H₄N₂ ⇌ [Hg(C₃H₄N₂)₂(H₂O)₃]²⁺ + 2 H₂O", "known_error": "Against 553 binding constants that were measured, or follow from measured constants, ωB97M-V's values with 12 outer waters were 2.5 powers of ten off on average (50% of their mean size), with a mean error of +1.8. The other methods' average misses were: PBE0-D3(BJ) 3.3, r²SCAN-D4 2.9, CCSD(T) 2.5 (on 131). Between like-charged cases that differ only in the ion or the ligand, the 2741 changes were off by 67% of their measured mean size, and 92% of the 1754 of a power of ten or more had the right sign. Within one oxidation state, the 2708 changes were off by 67% of their measured mean size, and 92% of the 1736 of a power of ten or more had the right sign. The check of ωB97M-V, whose marks were 2 powers of ten, 50% and 85%, was missed. For the 270 with a ligand that we class, like this one, as binding by one donor, the mean error was +0.3, with a standard deviation of 1.9. For the 78 with this case's charges, the mean error was +2.4, with a standard deviation of 1.8. For the 16 with this ion, the mean error was +0.4, with a standard deviation of 3.3. For the 24 with this ligand, the mean error was +1.0, with a standard deviation of 1.2.", "scatter": "Independent searches of one solute's outer waters scatter by about 6 kJ/mol, which here is a standard deviation of about 1.5 in the value.", "log₁₀ K of binding": {"ωB97M-V": 9.0, "PBE0-D3(BJ)": 10.7, "r²SCAN-D4": 9.0}, "agreement": "The 3 methods agree in sign, and span 1.7, or 19% of ωB97M-V's value. They share the structures and the model of the water, whose errors aren't in that spread."}, {"model": "with no outer waters", "equation": "[Hg(C₃H₄N₂)(H₂O)₅]²⁺ + C₃H₄N₂ ⇌ [Hg(C₃H₄N₂)₂(H₂O)₂]²⁺ + 3 H₂O", "known_error": "Against 553 binding constants that were measured, or follow from measured constants, ωB97M-V's values with no outer waters were 9.3 powers of ten off on average (185% of their mean size), with a mean error of +9.3. The other methods' average misses were: PBE0-D3(BJ) 10.0, r²SCAN-D4 10.1, LC-ωPBE-D3(BJ) 10.4, CCSD(T) 9.1 (on 188). Between like-charged cases that differ only in the ion or the ligand, the 2741 changes were off by 121% of their measured mean size, and 93% of the 1754 of a power of ten or more had the right sign. Within one oxidation state, the 2708 changes were off by 120% of their measured mean size, and 93% of the 1736 of a power of ten or more had the right sign. The check of ωB97M-V, whose marks were 2 powers of ten, 50% and 85%, was missed. For the 270 with a ligand that we class, like this one, as binding by one donor, the mean error was +6.9, with a standard deviation of 5.1. For the 78 with this case's charges, the mean error was +4.3, with a standard deviation of 3.5. For the 16 with this ion, the mean error was +5.6, with a standard deviation of 5.1. For the 24 with this ligand, the mean error was +1.2, with a standard deviation of 1.1.", "log₁₀ K of binding": {"ωB97M-V": 11.1, "PBE0-D3(BJ)": 13.4, "r²SCAN-D4": 11.1, "LC-ωPBE-D3(BJ)": 14.4, "CCSD(T)": 14.9}, "agreement": "The 5 methods agree in sign, and span 3.8, or 34% of ωB97M-V's value. They share the structures and the model of the water, whose errors aren't in that spread.", "in_another_continuum": {"ωB97M-V in C-PCM": 8.9}}], "free_energy's_parts_kJ_per_mol": {"ωB97M-V energy in a vacuum": -27.7, "ωB97M-V SMD solvation": -12.3, "B3LYP-D4 nuclear motion, with spin and symmetry": -23.2, "total with no outer waters": -63.2, "ωB97M-V change to the model with outer waters": 12.0, "total with 12 outer waters": -51.3}, "species": [{"species": "[Hg(C₃H₄N₂)(H₂O)₅]²⁺", "spin": "singlet", "coordination_number": 6, "shape": "distorted octahedral", "opposite_each_other": ["H₂O and H₂O", "H₂O and H₂O", "H₂O and ring N of C₃H₄N₂"], "bonds_to_the_centre": [{"donor": "ring N of C₃H₄N₂", "B3LYP-D4_lengths_Å": [2.128], "ωB97M-V_bond_orders": [0.36]}, {"donor": "H₂O", "B3LYP-D4_lengths_Å": [2.258, 2.566, 2.584, 2.586, 2.601], "ωB97M-V_bond_orders": [0.19, 0.06, 0.06, 0.06, 0.06]}], "ωB97M-V_charges_e": {"Hg": 1.47, "C₃H₄N₂": 0.25, "H₂O, on average": 0.06}, "the_ligands'_movable_protons_are_on": {"ring N": 1}, "most_positive_proton": {"on": "O", "ωB97M-V_charge_e": 0.441, "B3LYP-D4_bond_length_Å": 0.973}, "ωB97M-V_levels_eV": {"highest filled": -9.608, "lowest empty": 0.014}, "ωB97M-V_dipole_D": 2.48, "ωB97M-V_SMD_solvation_energy_kJ_per_mol": -796.7, "CCSD_T1_diagnostic": 0.0123, "B3LYP-D4_zero_point_energy_kJ_per_mol": 501.9, "symmetry_number": 4, "searched": {"relaxations by the learned potential": 176, "constitutions ranked by DFT": 12, "forms that DFT began to relax": 9}, "other_forms": [{"form": "[Hg(C₃H₄N₂)(H₂O)₃]²⁺", "spin": "singlet", "shape": "seesaw", "donors": {"ring N of C₃H₄N₂": 1, "H₂O": 3}, "the_ligands'_movable_protons_are_on": {"ring N": 1}, "free_energy_above_it_with_no_outer_waters_kJ_per_mol": {"ωB97M-V": -4.2, "PBE0-D3(BJ)": -8.2, "r²SCAN-D4": 0.5, "LC-ωPBE-D3(BJ)": -12.8}}, {"form": "[Hg(C₃H₄N₂)(H₂O)₂]²⁺", "spin": "singlet", "shape": "T-shaped", "donors": {"ring N of C₃H₄N₂": 1, "H₂O": 2}, "the_ligands'_movable_protons_are_on": {"ring N": 1}, "free_energy_above_it_with_no_outer_waters_kJ_per_mol": {"ωB97M-V": 3.6, "PBE0-D3(BJ)": -4.0, "r²SCAN-D4": 9.4, "LC-ωPBE-D3(BJ)": -9.3}}, {"form": "[Hg(C₃H₄N₂)(H₂O)]²⁺", "spin": "singlet", "shape": "linear", "donors": {"ring N of C₃H₄N₂": 1, "H₂O": 1}, "the_ligands'_movable_protons_are_on": {"ring N": 1}, "free_energy_above_it_with_no_outer_waters_kJ_per_mol": {"ωB97M-V": 10.3, "PBE0-D3(BJ)": 0.3, "r²SCAN-D4": 18.0, "LC-ωPBE-D3(BJ)": -6.1}}], "forms_compared_with_outer_waters": {"about": "Each is from its own search, and as DFT left it. Their free energies are by ωB97M-V and the learned potential's vibrations, and are unsure by about 10 kJ/mol. ", "forms": [{"form": "[Hg(C₃H₄N₂)(H₂O)₅]²⁺", "spin": "singlet", "shape": "octahedral", "donors": {"ring N of C₃H₄N₂": 1, "H₂O": 5}, "the_ligands'_movable_protons_are_on": {"ring N": 1}, "free_energy_kJ_per_mol": 0}, {"form": "[Hg(C₃H₄N₂)(H₂O)₃]²⁺", "spin": "singlet", "shape": "seesaw", "donors": {"ring N of C₃H₄N₂": 1, "H₂O": 3}, "the_ligands'_movable_protons_are_on": {"ring N": 1}, "free_energy_kJ_per_mol": 14}]}, "its_clusters_with_outer_waters": [{"hydrogen_bonds_given_to_the_outer_waters": 11, "hydrogen_bonds_taken_from_them": 4, "ωB97M-V_charge_on_them_e": 0.54, "B3LYP-D4_bonds_to_the_centre_Å": {"ring N of C₃H₄N₂": [2.117], "H₂O": [2.162, 2.614, 2.677, 2.695, 2.776]}, "ωB97M-V_chemical_potential_less_that_with_no_outer_waters_kJ_per_mol": -14.9}]}, {"species": "C₃H₄N₂", "spin": "singlet", "the_ligands'_movable_protons_are_on": {"ring N": 1}, "most_positive_proton": {"on": "N", "ωB97M-V_charge_e": 0.364, "B3LYP-D4_bond_length_Å": 1.018}, "ωB97M-V_most_negative_donor's_charge_e": -0.49, "ωB97M-V_levels_eV": {"highest filled": -8.855, "lowest empty": 1.302}, "ωB97M-V_dipole_D": 5.42, "ωB97M-V_SMD_solvation_energy_kJ_per_mol": -39.2, "CCSD_T1_diagnostic": 0.0121, "B3LYP-D4_zero_point_energy_kJ_per_mol": 186.9, "symmetry_number": 1, "searched": {"relaxations by the learned potential": 132, "constitutions ranked by DFT": 1, "forms that DFT began to relax": 1}, "its_clusters_with_outer_waters": [{"hydrogen_bonds_given_to_the_outer_waters": 1, "hydrogen_bonds_taken_from_them": 1, "ωB97M-V_charge_on_them_e": -0.06, "ωB97M-V_chemical_potential_less_that_with_no_outer_waters_kJ_per_mol": 12.3}, {"hydrogen_bonds_given_to_the_outer_waters": 1, "hydrogen_bonds_taken_from_them": 2, "ωB97M-V_charge_on_them_e": -0.07, "ωB97M-V_chemical_potential_less_that_with_no_outer_waters_kJ_per_mol": 14.3}, {"hydrogen_bonds_given_to_the_outer_waters": 1, "hydrogen_bonds_taken_from_them": 2, "ωB97M-V_charge_on_them_e": -0.08, "ωB97M-V_chemical_potential_less_that_with_no_outer_waters_kJ_per_mol": 11.4}]}, {"species": "[Hg(C₃H₄N₂)₂(H₂O)₂]²⁺", "spin": "singlet", "coordination_number": 4, "shape": "irregular, and nearest to seesaw", "opposite_each_other": ["ring N of C₃H₄N₂ and ring N of C₃H₄N₂"], "bonds_to_the_centre": [{"donor": "ring N of C₃H₄N₂", "B3LYP-D4_lengths_Å": [2.055, 2.056], "ωB97M-V_bond_orders": [0.4, 0.4]}, {"donor": "H₂O", "B3LYP-D4_lengths_Å": [2.731, 2.738], "ωB97M-V_bond_orders": ["under 0.03", "under 0.03"]}], "ωB97M-V_charges_e": {"Hg": 1.37, "C₃H₄N₂, on average": 0.3, "H₂O, on average": 0.02}, "the_ligands'_movable_protons_are_on": {"ring N": 2}, "most_positive_proton": {"on": "O", "ωB97M-V_charge_e": 0.424, "B3LYP-D4_bond_length_Å": 0.97}, "ωB97M-V_levels_eV": {"highest filled": -9.735, "lowest empty": 0.414}, "ωB97M-V_dipole_D": 6.12, "ωB97M-V_SMD_solvation_energy_kJ_per_mol": -755.8, "CCSD_T1_diagnostic": 0.0128, "B3LYP-D4_zero_point_energy_kJ_per_mol": 510.0, "symmetry_number": 2, "searched": {"relaxations by the learned potential": 220, "constitutions ranked by DFT": 10, "forms that DFT began to relax": 9}, "other_forms": [{"form": "[Hg(C₃H₄N₂)₂(H₂O)]²⁺", "spin": "singlet", "shape": "T-shaped", "donors": {"ring N of C₃H₄N₂": 2, "H₂O": 1}, "the_ligands'_movable_protons_are_on": {"ring N": 2}, "free_energy_above_it_with_no_outer_waters_kJ_per_mol": {"ωB97M-V": -4.7, "PBE0-D3(BJ)": -6.2, "r²SCAN-D4": -1.8, "LC-ωPBE-D3(BJ)": -7.5}}, {"form": "[Hg(C₃H₄N₂)₂]²⁺", "spin": "singlet", "shape": "linear", "donors": {"ring N of C₃H₄N₂": 2}, "the_ligands'_movable_protons_are_on": {"ring N": 2}, "free_energy_above_it_with_no_outer_waters_kJ_per_mol": {"ωB97M-V": -3.1, "PBE0-D3(BJ)": -6.8, "r²SCAN-D4": 1.2, "LC-ωPBE-D3(BJ)": -9.5}}], "B3LYP-D4_harmonic_wavenumbers_cm⁻¹": "22 27 41 45 47 59 73 110 135 142 180 194 195 204 231 248 252 274 298 327 560 627 628 646 651 694 709 762 763 867 869 897 899 929 929 973 979 1078 1080 1102 1102 1143 1146 1218 1223 1288 1291 1369 1374 1465 1468 1548 1549 1563 1587 1590 1591 3283 3284 3294 3295 3301 3301 3582 3585 3644 3764 3818 3848", "B3LYP-D4_atoms_Å": "Hg 0.000 0.000 0.000; C 1.577 0.785 3.847; C 1.725 0.548 2.507; N 0.458 0.381 1.968; C -0.434 0.513 2.953; N 0.221 0.758 4.094; H 2.305 0.967 4.632; H 2.623 0.486 1.900; H -1.514 0.438 2.856; C 0.184 -0.678 -4.171; C 0.774 -0.445 -2.959; N -0.234 -0.348 -2.012; C -1.405 -0.518 -2.632; N -1.173 -0.719 -3.935; H 0.604 -0.817 -5.163; H 1.823 -0.341 -2.697; H -2.388 -0.500 -2.168; O -2.455 1.174 0.225; O -2.129 -1.596 0.642; H -0.225 0.899 5.001; H -1.897 -0.876 -4.637; H -2.500 1.889 0.880; H -2.792 1.563 -0.598; H -2.059 -1.845 1.577; H -2.613 -0.748 0.645", "forms_compared_with_outer_waters": {"about": "Each is from its own search, and as DFT left it. Their free energies are by ωB97M-V and the learned potential's vibrations, and are unsure by about 10 kJ/mol. ", "forms": [{"form": "[Hg(C₃H₄N₂)₂(H₂O)₃]²⁺", "spin": "singlet", "shape": "square pyramidal", "donors": {"ring N of C₃H₄N₂": 2, "H₂O": 3}, "the_ligands'_movable_protons_are_on": {"ring N": 2}, "free_energy_kJ_per_mol": 0}, {"form": "[Hg(C₃H₄N₂)₂(H₂O)₂]²⁺", "spin": "singlet", "shape": "seesaw", "donors": {"ring N of C₃H₄N₂": 2, "H₂O": 2}, "the_ligands'_movable_protons_are_on": {"ring N": 2}, "free_energy_kJ_per_mol": 12}]}, "its_clusters_with_outer_waters": [{"its_form_in_this_cluster": {"form": "[Hg(C₃H₄N₂)₂(H₂O)₃]²⁺", "spin": "singlet", "shape": "square pyramidal", "donors": {"ring N of C₃H₄N₂": 2, "H₂O": 3}, "the_ligands'_movable_protons_are_on": {"ring N": 2}}, "hydrogen_bonds_given_to_the_outer_waters": 7, "hydrogen_bonds_taken_from_them": 2, "ωB97M-V_charge_on_them_e": 0.33, "B3LYP-D4_bonds_to_the_centre_Å": {"ring N of C₃H₄N₂": [2.075, 2.076], "H₂O": [2.637, 2.747, 2.785]}, "ωB97M-V_chemical_potential_less_that_with_no_outer_waters_kJ_per_mol": -17.4}], "the_first_cluster's_B3LYP-D4_atoms_Å": "Hg 0.000 0.000 0.000; C 3.467 2.384 0.614; C 2.406 1.653 1.084; N 1.770 1.085 -0.007; C 2.429 1.461 -1.104; N 3.456 2.243 -0.756; H 4.214 2.980 1.131; H 2.056 1.497 2.100; H 2.183 1.184 -2.124; C -3.421 -2.392 -0.793; C -2.255 -1.786 -1.180; N -1.718 -1.162 -0.068; C -2.538 -1.384 0.962; N -3.574 -2.124 0.550; H -4.144 -2.982 -1.351; H -1.771 -1.748 -2.151; H -2.399 -1.020 1.977; O 0.603 -1.078 2.496; O -1.335 1.972 1.132; O -0.460 0.832 -2.578; H 4.086 2.672 -1.455; H -4.361 -2.440 1.153; H 0.029 -0.426 2.970; H 1.510 -0.792 2.680; H -2.203 1.969 0.657; H -0.851 2.791 0.873; H -0.270 1.793 -2.434; H 0.184 0.570 -3.272; O 4.490 3.052 -3.221; H 3.602 3.267 -3.600; H 5.101 3.718 -3.568; O 1.914 3.301 -4.152; H 1.732 3.907 -4.885; H 1.213 3.479 -3.471; O -0.041 3.518 -2.295; H -0.949 3.813 -2.549; H 0.085 3.778 -1.351; O -0.696 6.613 0.988; H -0.774 6.777 1.941; H -0.131 7.332 0.663; O -3.097 1.291 -2.787; H -2.154 0.979 -2.816; H -3.604 0.693 -3.356; O -5.721 -3.007 2.126; H -6.173 -2.297 2.608; H -5.459 -3.639 2.814; O 1.589 0.583 -4.478; H 1.346 0.320 -5.378; H 1.684 1.568 -4.505; O 0.212 4.119 0.365; H 1.101 3.999 0.733; H -0.069 5.034 0.619; O -2.657 4.013 -2.998; H -2.785 4.350 -3.897; H -2.923 3.064 -3.036; O -3.722 1.711 -0.150; H -3.554 1.534 -1.108; H -4.289 2.496 -0.136; O 4.369 0.276 -3.876; H 3.415 0.271 -4.102; H 4.545 1.216 -3.665; O -1.143 0.755 3.543; H -1.238 1.294 2.717; H -0.803 1.365 4.214"}], "run_times": ["a search by a learned potential (OrbMol-v2, with a cheap continuum), with single points and forces by B3LYP-D4 in C-PCM water in PySCF (25 atoms): 397 s on 8 vCPUs (AMD EPYC).", "relaxation of the likeliest forms by B3LYP-D4 in C-PCM water, in PySCF, 2 runs (16 to 25 atoms): 94 to 831 s each on 8 vCPUs (AMD EPYC).", "a search by a learned potential (OrbMol-v2, with a cheap continuum), with single points by B3LYP-D4 in C-PCM water in PySCF, 2 runs (3 to 9 atoms): 18 to 55 s each on 8 vCPUs (AMD EPYC).", "relaxation of the likeliest forms by B3LYP-D4 in C-PCM water, in PySCF, 2 runs (3 to 9 atoms): 17 to 33 s each on 4 vCPUs (AMD EPYC).", "vibrations by B3LYP-D4 in C-PCM water, in PySCF, 3 runs (3 to 13 atoms): 5 to 264 s each on 4 vCPUs (AMD EPYC).", "def2-TZVPD single points in PySCF, in four functionals in SMD water, and in ωB97M-V also in C-PCM and a vacuum, 11 runs (3 to 25 atoms): 11 to 1,252 s each on 4 vCPUs (AMD EPYC, Intel Xeon).", "vibrations by B3LYP-D4 in C-PCM water, in PySCF, 7 runs (16 to 25 atoms): 205 to 740 s each on 16 vCPUs (AMD EPYC, Intel Xeon).", "a search of outer waters by a learned potential (OrbMol-v2, with a cheap continuum), 8 runs (45 to 64 atoms): 758 to 1,546 s each on 32 vCPUs (AMD EPYC, Intel Xeon).", "relaxation with outer waters by B3LYP-D4 in C-PCM water, in PySCF, 7 runs (45 to 61 atoms): 362 to 2,554 s each on 16 vCPUs (AMD EPYC, Intel Xeon).", "def2-TZVPD single points in PySCF, in three functionals in SMD water, 5 runs (55 to 64 atoms): 737 to 1,231 s each on 32 vCPUs (AMD EPYC, Intel Xeon).", "vibrations with outer waters by B3LYP-D4 in C-PCM water, in PySCF, 10 runs (45 to 64 atoms): 1,220 to 5,518 s each on 32 vCPUs (AMD EPYC, Intel Xeon).", "def2-TZVPD single points in PySCF, in three functionals in SMD water, 3 runs (45 atoms): 519 to 800 s each on 16 vCPUs (AMD EPYC, Intel Xeon).", "a search by a learned potential (OrbMol-v2, with a cheap continuum), with single points and forces by B3LYP-D4 in C-PCM water in PySCF (31 atoms): 402 s on 16 vCPUs (AMD EPYC).", "relaxation of the likeliest forms by B3LYP-D4 in C-PCM water, in PySCF (31 atoms): 1,415 s on 16 vCPUs (AMD EPYC).", "a search for forms with more bound waters by a learned potential (OrbMol-v2, with a cheap continuum), with single points by B3LYP-D4 in C-PCM water in PySCF (31 atoms): 342 s on 8 vCPUs (AMD EPYC).", "relaxation with outer waters by B3LYP-D4 in C-PCM water, in PySCF (64 atoms): 1,856 s on 32 vCPUs (Intel Xeon)."]}